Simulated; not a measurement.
{"step": "Al(C2H5)3* → Al(C2H5)2* + C2H5*", "covered_by": "C2H5*, 9 in the cell, or 6.2 a nm²", "face": "θ-CuAl₂(001)", "about": "Part of a network of reactions for the thermal atomic layer deposition of CuAl2 on itself. The slab was cut from the crystal at rev-vdW-DF2's lattice (a = 6.044, c = 4.870 Å), and is 7.1 Å thick, with its lowest 55% of atoms held and Al outermost. In rev-vdW-DF2 it had the lowest surface energy of 29 endings of 9 low-index faces that aren't polar, each in its smallest cell, at chemical potentials midway between those of the film's equilibria with its two neighbouring solids. In rev-vdW-DF2's tests of this slab with Cl, CO and an adatom, a finer k-mesh than the energies' moved an energy of adsorption by up to 0.07 eV (5.8%), a wider cell (where the site was the same) by 0.02 eV (1.8%), and more held layers by 0.10 eV (8.0%), where the percentages are of those energies' mean size. The film is taken to be this form of the crystal, though it may grow in another, or be amorphous.", "method": "Plane-wave PAW DFT in our DFT code. rev-vdW-DF2 made the structures and vibrations, from starts that learned potentials proposed, and r²SCAN+rVV10, optB88-vdW and RPBE are single points on those structures. optB88-vdW is close kin to rev-vdW-DF2, so their agreement shows little. RPBE has no dispersion, so it binds large fragments too weakly, to the slab and to each other. A star marks what is adsorbed. Energies are electronic, with no zero-point energy unless they say so. PET-MAD ran with D3 dispersion. The slab is Al64Cu24, with its lowest 48 atoms held, in a cell of 1.46 nm² by 27.5 Å, with a dipole correction. Its k-mesh is 3×3 for structures and 3×3 for energies, which are extrapolated from a Gaussian smearing of 0.2 eV. Each energy had a search for lower electronic states. rev-vdW-DF2's also tested for a magnet, and the other methods have spin only where it found one. In a bond or a structure the slab's atoms are marked (s) and the layer's (l), and z is from the slab's highest atom under the layer alone. Atoms count as bonded within 1.22 times the sum of their covalent radii plus 0.1 Å, and hollows of different stacking aren't told apart. Wavenumbers are with the slab held still, so by the reduced mass the stretch of a bond to one of its atoms is too low, by up to about half where that atom is much the lighter. The layer is held still too, so the stretch of a heavy atom's bond to one of its light atoms can be several times too low. The layer's copies are spectators, and whatever the equation names is added to them. Every structure has that same count, which stay whole on the slab but are arranged anew, and its energy is taken against the layer alone, as its own search arranged it, which needn't be the lowest way. What is added can squeeze the spectators into the rest of a small cell, which can cost more than on a wide face at this coverage. Only a metal atom that is added, bare or in a complex, may bond to spectators, and not if one of its ligands is their like. Any other bond to one counts as another species, and so as another step. Whether such a layer would form, or last at a process's temperature, isn't tested here. Each reactant and product is at its lowest found, in a cell of its own with the whole layer. But Al(C2H5)3* was sought by landing the free molecule, so a lower form may lie behind a barrier. A path may pass through such a form, and the values still count from the given one.", "the_layer_alone_in_rev-vdW-DF2": {"copies_by_their_bonds": {"C to 1 Al": 9}, "it_rebuilds_the_face": "It moves atoms of the slab by up to about 0.8 Å."}, "search": "The learned potential PET-MAD began 18 scans and 40 guesses with the bonds half made, tried tops in 112 further arrangements of the spectators, and refined the lowest. DFT tried 2 of its lowest paths, and a lower one may exist. Moves between sites, of the spectators too, are taken to be faster than the step.", "known_errors": ["Against 15 barriers of small molecules on Ru, Rh, Ir and NiAl, derived from measurements (three are those of functionals that match molecular beams, one of them RPBE), the mean absolute error was 0.41 eV (46% of the mean size) in rev-vdW-DF2, 0.50 (55%) in r²SCAN+rVV10, 0.35 (39%) in optB88-vdW and 0.16 (18%) in RPBE. On average rev-vdW-DF2 put the 7 from the gas 0.56 eV (77%) too low, the 5 splittings on the surface 0.29 eV (31%) too low and the 3 recombinations 0.28 eV (22%) too high. In rev-vdW-DF2, 29 differences between them of over 0.2 eV (0.87 on average) were 58% off, and 86% had the right sign. So rev-vdW-DF2 missed our pass mark (0.2 eV and 25%, with differences under 50% off and 85% right in sign). RPBE met it. Trends between faces are barely tested. No measured case had a halogen, a precursor or a large ligand, or was on Mo or a silicide.", "In all 26 whole reactions that were checked against tabulated enthalpies (of metal halides, carbonyls and RuO₄), all four methods put the way from the gaseous precursor to the film too far uphill, by a mean 1.6 to 1.9 eV a molecule (47% to 57% of the mean size). Their spread doesn't show this error, and how it's shared among the steps is unknown.", "That check is of clean faces. Among spectators only two values were checked, water's binding among O on Ru and CO's barrier to burning among O on Rh (with 0.44 of a layer, against the measured 0.5), and the mean absolute error was 0.18 eV (20% of the mean size) in rev-vdW-DF2, 0.33 (37%) in r²SCAN+rVV10, 0.18 (21%) in optB88-vdW and 0.27 (30%) in RPBE. These are too few for a pass.", "A lower arrangement may exist. A fragment that is no step's reactant has seldom had such a start.", "Of 161 random states and tops on covered faces, a search twice as long from another seed found one lower by over 0.1 eV for 29 (18%), by 1.12 eV at most, and only a higher one for 25. It found one for 1 of the 2 that had none.", "In 14 random cases with no spin in the narrower cells, VASP's r²SCAN+rVV10 gave the saddles' heights over their two ends within 0.008 eV of this program's on average (1.0% of their mean size), and 0.04 eV at worst."], "outcome": "The top is a saddle that was converged on DFT's forces, with a negative curvature along its mode. DFT relaxations from its two sides gave the structures before and after it. Those could stop at 0.05 eV/Å, so either may be a shelf and no true minimum.", "top_above_the_reactants_eV": {"covered": {"rev-vdW-DF2": 2.24, "r²SCAN+rVV10": 1.75, "optB88-vdW": 2.44, "RPBE": 4.46, "range": "2.71 eV, 100% of their mean size (0.69 eV without RPBE)"}, "clean": {"rev-vdW-DF2": 0.15, "r²SCAN+rVV10": 0.05, "optB88-vdW": 0.23, "RPBE": 0.27}}, "top_above_the_free_molecule_eV": {"covered": {"rev-vdW-DF2": 1.63, "r²SCAN+rVV10": 1.1, "optB88-vdW": 1.61, "RPBE": 4.82, "range": "3.72 eV, 162% of their mean size (0.53 eV without RPBE)", "signs": "agree"}, "clean": {"rev-vdW-DF2": -1.08, "r²SCAN+rVV10": -1.29, "optB88-vdW": -1.07, "RPBE": 0.25}}, "rise_of_the_top_from_the_clean_face_eV": {"rev-vdW-DF2": 2.7, "r²SCAN+rVV10": 2.39, "optB88-vdW": 2.67, "RPBE": 4.57, "range": "2.18 eV, 71% of their mean size (0.31 eV without RPBE)", "signs": "agree"}, "rates": {"about": "By transition-state theory, at kT/h over the highest in free energy of the top and the two sides, with no tunnelling, diffusion or count of equivalent paths. Where two fragments meet, a constant is per site, and is to be multiplied by both coverages. The adsorbate's atoms vibrate harmonically on a rigid slab, with imaginary modes and those under 50 cm⁻¹ raised to that, which understates the entropy of what is loosely bound. They leave out the layer's own vibrations and the entropy of its arrangements. The products apart have no energy here, so no rise to them is counted.", "°C": [200, 300, 400], "forward": {"rev-vdW-DF2_zero_point_change_to_the_top_eV": 0.09, "rev-vdW-DF2_prefactor_over_the_top_at_300_°C_per_s": "1.0e+09", "log10_rate_constant_per_s": {"rev-vdW-DF2": [-15.7, -11.5, -8.5], "r²SCAN+rVV10": [-10.5, -7.2, -4.9], "optB88-vdW": [-17.8, -13.2, -10.0], "RPBE": [-39.4, -31.0, -25.1], "range": [28.9, 23.8, 20.2], "range_without_RPBE": [7.3, 6.0, 5.1]}}, "from_the_gas": {"about": "Of an ideal gas that is trapped at every collision, and then either leaves or takes this step, on 15 sites a nm². It assumes a free way to where the path begins, which may be a ready hole in the layer, so the real chance may be orders of magnitude lower.", "collisions_per_site_and_s_at_10_Pa": [7600.0, 6900.0, 6300.0], "log10_chance_per_collision_if_the_way_in_is_free": {"rev-vdW-DF2": [-27.3, -24.0, -21.7], "r²SCAN+rVV10": [-21.8, -19.4, -17.8], "optB88-vdW": [-27.1, -23.9, -21.5], "RPBE": [-61.4, -52.2, -45.6], "range": [39.6, 32.8, 27.8], "range_without_RPBE": [5.5, 4.6, 3.9]}}}, "in_rev-vdW-DF2": {"apart": {"Al(C2H5)3*": "it lies clear of the slab"}, "along_the_path": {"before": {"eV_against_the_top_on_the_structures_mesh": -0.16, "parting_Al1–C16_Å": 2.13, "bonded": "Al to 1 Al; C to 1 Al"}, "top": {"eV_against_the_top_on_the_structures_mesh": 0.0, "parting_Al1–C16_Å": 2.84, "bonded": "Al to 3 Al and 1 Cu; C to 1 Al"}, "after": {"eV_against_the_top_on_the_structures_mesh": -0.04, "parting_Al1–C16_Å": 3.45, "bonded": "Al to 3 Al and 1 Cu; C to 1 Al"}}, "at_the_top": {"bonds_to_the_slab_Å": {"Al1–Cu(s)": [2.79], "Al1–Al(s)": [2.81, 2.94, 3.14], "C16–Al(s)": [2.07]}, "own_bonds_Å": {"Al1–C2": 2.01, "C2–C5": 1.54, "Al1–C9": 2.0, "C9–C12": 1.54, "C16–C19": 1.53}, "bader_charge_e": -0.29, "bader_charges_e": {"Al1": 1.82, "C2": -0.66, "C5": 0.03, "C9": -0.67, "C12": 0.03, "C16": -0.72, "C19": 0.03}, "work_function_eV": {"the_layer_alone": 4.26, "with_it": 4.02}, "wavenumbers_cm-1": "88i 107 108 118 129 134 165 181 191 206 209 211 238 255 267 277 331 351 364 498 553 584 593 614 902 911 920 932 942 945 974 982 1004 1153 1158 1162 1213 1218 1240 1354 1362 1365 1371 1384 1399 1433 1440 1451 1453 1455 1457 2891 2899 2923 2924 2930 2948 2968 2979 2987 2992 3016 3020 3036 3039 3065", "to_the_nearest_spectators_Å": ["H17–H(l) 1.94", "H4–H(l) 1.97", "H11–H(l) 2.06"], "structure_Å": "Al1 0.00 0.00 1.41; C2 -1.49 -1.10 2.19; H3 -2.44 -0.59 1.92; H4 -1.49 -2.03 1.59; C5 -1.54 -1.48 3.68; H6 -2.37 -2.18 3.88; H7 -0.61 -1.96 4.02; H8 -1.71 -0.60 4.33; C9 1.52 0.58 2.58; H10 1.40 1.66 2.66; H11 2.47 0.44 2.05; C12 1.60 -0.02 3.99; H13 2.42 0.45 4.56; H14 0.68 0.14 4.56; H15 1.79 -1.10 3.98; C16 -1.58 2.31 1.92; H17 -1.61 3.40 1.72; H18 -2.63 1.99 1.90; C19 -1.08 2.14 3.36; H20 -1.81 2.59 4.05; H21 -0.12 2.64 3.54; H22 -0.97 1.09 3.66; Cu(s) 0.08 0.35 -1.36; Al(s) -2.20 -0.56 -0.76; Al(s) -1.34 1.95 -0.10; Al(s) 1.17 -1.80 -0.61; H(l) -3.21 4.47 1.97; H(l) -2.83 -3.47 1.60; H(l) 2.98 -1.55 1.90"}}, "notes": ["Al(C2H5)3* is bound differently on the clean face (Al to 2 Al; C to 1 Al), so the two faces' values are of unlike states.", "In RPBE the reactant lies above the free molecule at this structure, so barriers and rates from that state mean little there."], "notes_on_the_results": {"doubts": ["Al(C2H5)3*, with the layer, moves an atom of the slab by about 0.89 Å, so it doesn't simply lie on the face as that was cut.", "The top, with the layer, moves an atom of the slab by about 0.89 Å, so it doesn't simply lie on the face as that was cut."]}, "run_times": ["a search for a fragment's layers with the learned potential PET-MAD (200 atoms): 8,650 s on 16 vCPUs (AMD EPYC).", "anneals by molecular dynamics, and relaxations with a learned potential, and not DFT (151 atoms): 154 s on one shared H100.", "relaxations with a learned potential, and not DFT (151 atoms): 1 s on one shared H100.", "rev-vdW-DF2 relaxation of a slab in our DFT code, 5 runs (151 atoms): 136 to 2,349 s each on 16 vCPUs (AMD EPYC, Intel Xeon).", "rev-vdW-DF2 single point on a slab in our DFT code, with a search for lower electronic states, 4 runs (151 to 173 atoms): 100 to 700 s each on 16 vCPUs (AMD EPYC, Intel Xeon).", "a search for a fragment's poses with the learned potential PET-MAD (110 atoms): 2,764 s on 16 vCPUs (AMD EPYC).", "a search for a step's saddles with the learned potential PET-MAD, 2 runs (110 to 173 atoms): 1,530 to 3,817 s each on 16 vCPUs (AMD EPYC).", "a search for a fragment's poses among spectators with the learned potential PET-MAD (173 atoms): 3,631 s on 16 vCPUs (Intel Xeon).", "rev-vdW-DF2 search for a saddle and its ends in our DFT code, with the learned potential PET-MAD choosing the steps (173 atoms): 1,277 s on 16 vCPUs (AMD EPYC).", "r²SCAN+rVV10 single point on a slab in our DFT code, with a search for lower electronic states, 2 runs (151 to 173 atoms): 181 to 245 s each on 16 vCPUs (AMD EPYC).", "optB88-vdW single point on a slab in our DFT code, with a search for lower electronic states, 2 runs (151 to 173 atoms): 114 to 151 s each on 16 vCPUs (Intel Xeon).", "RPBE single point on a slab in our DFT code, with a search for lower electronic states, 2 runs (151 to 173 atoms): 50 to 60 s each on 16 vCPUs (AMD EPYC).", "rev-vdW-DF2 force constants of an adsorbate by finite differences in our DFT code, 4 runs (173 atoms): 803 to 3,761 s each on 16 vCPUs (AMD EPYC, Intel Xeon)."]}